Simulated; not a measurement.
{"formula": "CaB4S7", "space_group": "Pmn2_1", "property": "point defect", "of": {"defect": "Ca vacancy"}, "method": {"name": "HSE06 supercell at one k-point, with the atoms held where r²SCAN left them after a search in PBEsol, and corrected for its size", "program": "VASP 6.6.1, with our DFT code for the band gap and the permittivities, and pydefect 0.10.1 for the correction", "known_error": "This sort of defect wasn't checked systematically, but donors' levels deeper than 0.1 eV were 0.3 eV from measured ones on average, and anion vacancies' 0.5 eV; it binds localised holes less deeply than our study in r²SCAN, by up to 2 eV in the widest gaps."}, "notes": ["Charges from +2 to −2 were calculated, in a supercell of 96 atoms whose images lie 10.9 Å apart. There, at one mean-value k-point, away from Γ, VASP relaxed 54 defect structures with PBEsol, and then, with r²SCAN, the best at each charge that the defect held. A relaxation stops, often at its first step in the second functional, once it is predicted to gain under 4 meV more in the first or 8 meV in the second, and that gain is counted. One that runs out of steps may have up to 50 meV left. The size correction (after Kumagai and Oba) uses a static permittivity of 11.1 to 17.9 by axis.", "VASP then ran HSE06 on six of the defect's structures and on the perfect cell, with the atoms held. Those are the states that were stable in r²SCAN or might become so, and the hybrid hasn't tested any other charge. The valence-band top is the perfect cell's highest level, moved by r²SCAN's step from its k-point to the true top, and the gap of 3.8 eV is HSE06's by our DFT code.", "At a charge of 0 or above, the vacancy's holes can bond the anions around it in many ways. So further starting structures brought those anions together, or moved one towards the empty site. The most promising new structures, if any, were also relaxed in r²SCAN, and count where it finds them clearly lower. A still lower one isn't ruled out.", "Only the nearest neighbours are listed, so longer bonds may be left out.", "The remaining notes are on the crystal's structure and ground state.", "The gap in r²SCAN is typically 20 to 30% too narrow, by our tests."], "caution": "Some of these results are doubtful; see the notes after them.", "structure": {"cell": {"a": 13.165, "b": 5.469, "c": 5.27}, "sites": [["Ca", "2a", 0, 0.1569, 0], ["B", "4b", 0.1228, 0.6694, 0.3721], ["B", "4b", 0.2475, 0.1744, 0.389], ["S", "2a", 0, 0.8238, 0.4878], ["S", "4b", 0.1232, 0.3328, 0.4668], ["S", "4b", 0.1255, 0.7124, 1.0106], ["S", "4b", 0.2402, 0.8385, 0.5111]], "relaxed_in": "r²SCAN", "starting_structure": "a calculated one from the Alexandria database"}, "values": {"host_band_gap_eV": 3.77, "stable_charges": [2, -1, -2], "further_charges_may_be_stable": true, "transition_levels": [{"charges": "+2/-1", "above_valence_band_eV": 0.88, "below_conduction_band_eV": 2.89}, {"charges": "-1/-2", "above_valence_band_eV": 0.93, "below_conduction_band_eV": 2.84}]}, "ground_state": {"method": "r²SCAN", "program": "our DFT code", "energy_above_hull_meV_per_atom": 43, "magnetic_order": "none"}, "notes_on_the_results": {"notes": ["As the Fermi level rises through the gap, the defect's charge goes from +2 to −1, then −2. (+2/−1) lies 0.88 eV above the valence-band top and 2.89 eV below the conduction-band bottom. It takes more than one electron at once (negative U), and there the charge +1 lies 0.57 eV higher and 0 lies 0.08 eV higher. (−1/−2) lies 0.93 eV above the valence-band top and 2.84 eV below the conduction-band bottom.", "Counting from the valence-band top, the study from r²SCAN's energies, in the same gap, has (+2/−1) at 0.84 eV; (−1/−2) at 1.13 eV. That study's energy at a charge of −1 isn't plain r²SCAN's, whose self-interaction tends to spread a carrier. The trapped hole's energy is taken from its orbital, as calculated in the same structure without that carrier.", "At a charge of −2, its 12 nearest S (at first 2.94 to 3.46 Å away) move by under 0.05 Å on average. At a charge of −1, with one unpaired electron and 56% of the atoms' spin on one S, its 12 nearest S (at first 2.94 to 3.46 Å away) move by under 0.05 Å on average. At a charge of +2, one S atom nearby moves 2.4 Å towards the site, and then has 2 S at 2.09 to 2.12 Å.", "With self-interaction taken out, the study in r²SCAN traps a hole 1.13 eV from the valence-band top, at a charge of −1. Methods can differ by half an eV or more on such a carrier, even on one structure.", "HSE06 often makes so wide a gap too narrow, by a few tenths of an eV or, in the widest, by over 2 eV, so levels may lie further from one edge or both than is given, and one just inside the true gap may be missed."]}, "run_times": {"this_property": ["Our DFT code, r²SCAN single point (24 atoms, 36 k-points): 22 s on 4 vCPUs (Intel Xeon).", "Our DFT code, HSE06 single point with band energies (24 atoms, 18 k-points, bands at 6 k-points): 99 s on 16 vCPUs (AMD EPYC).", "Our DFT code, r²SCAN single point with band energies (24 atoms, 64 k-points, bands at 4 k-points): 52 s on 4 vCPUs (Intel Xeon).", "Our DFT code, r²SCAN DFPT Γ-point phonons, permittivity and Born charges with their ground state (24 atoms, 36 k-points, further k-points of its own for the field's response): 71 s on 16 vCPUs (AMD EPYC).", "Our DFT code, r²SCAN DFPT Γ-point phonons with their ground state (24 atoms, 100 k-points): 90 s on 16 vCPUs (AMD EPYC).", "pydefect, finite-size charge corrections, 46 runs: 2 to 12 s each on 4 vCPUs (AMD EPYC), summing to 3.0 min.", "Its runs, timed or not, include those on the perfect crystal, and the semilocal search for the defect's structures."]}}